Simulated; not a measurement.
{"formula": "CsPrGeI6", "space_group": "P312", "property": "band gap", "method": {"name": "HSE06, without phonons or spin–orbit coupling, but for the values that name the coupling", "program": "our DFT code", "known_error": "In our tests on six semiconductors with 4f electrons in the core, HSE06's gap was narrower than the measured one, mostly an edge of absorption, by 0.35 eV on average and by up to 0.6."}, "notes": ["HSE06's band edges were sought on its k-mesh, at points where the ground state's bands lie at or near their edges, and where its own levels pointed to a narrower gap. So a place that symmetry doesn't fix is usually taken from those bands, and is only rough.", "Real 4f levels can lie within the gap, and absorb light below it.", "Coordinates of k are in the reciprocal axes of the conventional cell.", "The remaining notes are on the crystal's structure and ground state.", "Pr is calculated as trivalent, with its 4f electrons held in the core, so their moment and levels are left out. Its PAW file is pslibrary's, regenerated with an added f projector that was set by agreement with VASP.", "The ground state's values with spin–orbit coupling are our DFT code's without it, plus the changes that VASP finds in r²SCAN, since our DFT code can't add it with our PAW files that hold 4f electrons in the core."], "caution": "The crystal's structure or ground state is in some doubt; see the notes after the results.", "values": {"band_gap_eV": 3.47, "gap_type": "indirect, but nearly direct", "valence_top_at": "near k = (0.67, −0.33, 0.41)", "conduction_bottom_at": "near k = (0.67, −0.33, 0.27)", "least_direct_gap_eV": 3.48, "least_direct_gap_at": "near k = (0.67, −0.33, 0.33)", "band_gap_with_spin_orbit_eV": 3.31, "least_direct_gap_with_spin_orbit_eV": 3.32}, "structure": {"cell": {"a": 7.989, "c": 7.914}, "sites": [["Cs", "1a", 0, 0, 0], ["Pr", "1d", "1/3", "2/3", 0.5], ["Ge", "1f", "2/3", "1/3", 0.5], ["I", "6l", 0.3903, 0.0129, 0.272]], "relaxed_in": "r²SCAN+rVV10", "starting_structure": "a calculated one from the Alexandria database"}, "ground_state": {"method": "r²SCAN+rVV10", "program": "our DFT code", "energy_above_hull_meV_per_atom": 69, "band_gap_eV": 2.97, "band_gap_with_spin_orbit_eV": 2.81, "magnetic_order_without_4f_moments": "none"}, "notes_on_the_results": {"notes": ["At their nearest, the two edges' k-points lie 0.11 Å⁻¹ apart.", "The gap with spin–orbit coupling is HSE06's, less the 0.16 eV that the coupling takes from the gap in VASP's r²SCAN on this structure. That is only an estimate, and may be too wide, since VASP's band edges weren't searched for. The least direct gap with it is estimated in the same way. The coupling can't be added in our DFT code, since our PAW files with 4f electrons in the core are only scalar-relativistic.", "The remaining notes are on the crystal's structure and ground state.", "The ground state's band edges weren't searched for again with spin–orbit coupling, so its gap with that may be too wide."]}, "run_times": {"this_property": ["Our DFT code, HSE06 single point with band energies (9 atoms, 3×3×3 k-mesh, bands at 6 k-points): 84 s on 16 vCPUs (AMD EPYC)."]}}